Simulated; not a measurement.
{"formula": "PbZr2O2", "space_group": "I4/mmm", "property": "orbital make-up of the electronic states", "method": {"name": "r²SCAN, with Löwdin's projections of the states", "program": "our DFT code", "known_error": "In our tests on 61 crystals, our DFT code and VASP agreed within 0.05 eV on a centre and 1 point on a share nine times in ten, but another choice of orbitals often changes a share by 10 to 60% of itself, and typically moves a centre by 0.1 eV, or by 0.3 for an early metal's d and 0.7 for a metal's p."}, "notes": ["Our DFT code projects the states on free atoms' orbitals, made orthogonal by Löwdin's method, and our own script averages over energy, so counts and shares are approximate.", "A shell's centre is the mean energy of the middle 80% of its filled states, over all its element's atoms, and its marks are the means around their 10% and 90% points. Its count includes its share of the bonds, so a formally empty shell has one too.", "What a shell has below the lowest energy that is counted, as in the 2s bands of N, O and F, is left out, so its count can be short.", "Energies are from the Fermi level, and states are counted down to −12 eV, or −17 for Pb 6s. A shell may have gaps between its marks, so its centre is a mean and needn't be a level. Weight in a distant band can pull a mark far out, and the centre too.", "Densities of states are of both spins, and are converged to about 5%, except beside narrow peaks and in dips. Those at the Fermi level are averaged over about 0.1 eV, so beside a steep edge they take in its tail.", "The rest of the states lies in shells that aren't named, such as most elements' outer s, or in no orbital, as between the atoms. Most metals' empty p shells aren't projected on, so their neighbours' counts and shares take in part of that weight.", "These states are calculated without spin–orbit coupling, which would split Pb 6p."], "structure": {"cell": {"a": 3.691, "c": 11.971}, "sites": [["Pb", "2a", 0, 0, 0], ["Zr", "4e", 0, 0, 0.3458], ["O", "4d", 0, 0.5, 0.25]], "relaxed_in": "r²SCAN", "starting_structure": "a calculated one from the Alexandria database"}, "values": {"filled_shells": {"Pb 6s": {"electrons_per_atom": 1.5, "centre_eV": -9.13, "lower_mark_eV": -10.3, "upper_mark_eV": -5.8}, "Pb 6p": {"electrons_per_atom": 3.1, "centre_eV": -2.38, "lower_mark_eV": -5.3, "upper_mark_eV": -1.0}, "Zr 4d": {"electrons_per_atom": 2.3, "centre_eV": -4.31, "lower_mark_eV": -8.2, "upper_mark_eV": -0.3}, "O 2p": {"electrons_per_atom": 4.9, "centre_eV": -6.59, "lower_mark_eV": -7.9, "upper_mark_eV": -4.8}}, "states_at_the_fermi_level_per_eV_per_atom": 0.48, "mean_states_per_eV_per_atom_in_ranges_from_the_fermi_level": {"−1.5 to 0 eV": 0.26, "−0.3 to 0 eV": 0.54, "0 to 0.3 eV": 0.45, "0 to 1.5 eV": 0.57}, "shares_at_the_fermi_level_percent": {"Zr 4d": 75, "Pb 6p": 16, "O 2p": 4, "Pb 6s": 1, "the rest": 4}, "states_at_the_fermi_level_per_eV_per_atom_of_its_element": {"Pb 6s": 0.013, "Pb 6p": 0.39, "Zr 4d": 0.89, "O 2p": 0.052}}, "ground_state": {"method": "r²SCAN", "program": "our DFT code", "energy_above_hull_meV_per_atom": 106, "magnetic_order": "none"}, "notes_on_the_results": {"notes": ["Within 1.5 eV of the Fermi level the density of states, per eV and atom and averaged over about 0.1 eV, is highest (0.88) at +1.20 eV. Within 1.5 eV of the Fermi level it is lowest (0.15) at −0.75 eV."]}, "run_times": {"this_property": ["Our DFT code, r²SCAN single point with density of states (5 atoms, 10×10×10 k-mesh, 19×19×19 k-mesh for the density of states): 8 s on 16 vCPUs (AMD EPYC)."]}}